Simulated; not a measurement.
{"formula": "Eu(OH)2Cl", "space_group": "P2_1/m", "property": "effective masses", "method": {"name": "r²SCAN without spin–orbit coupling or phonons, as the bare bands' conductivity masses, averaged over each edge's carriers at 300 K", "program": "The DFT code and BoltzTraP2 26.3.1"}, "notes": ["A carrier's mass is the harmonic mean over directions.", "The distance to the next band is the least at one k-point, among the states within 0.1 eV of the edge.", "A density-of-states mass is that of one band with both spins which would hold as many carriers.", "Spin–orbit coupling on its heavy atoms can change the masses markedly.", "The moments are held in their order, which a real crystal may have lost at 300 K. Another order, even of nearly the same energy, can halve or double a heavy mass.", "Values are capped at 50 mₑ. A heavier mass is only rough, and the interpolation's noise can make it far too light.", "Coordinates of k are in the reciprocal axes of the conventional cell.", "The remaining notes are on the crystal's structure and ground state.", "r²SCAN puts Eu's filled 4f levels too high, which narrows the gap of a compound of divalent Eu or closes it, and its volume can be 5% too small. It also binds trivalent Eu too weakly, by about 0.6 eV for each Eu atom beyond its usual error, in our test against measurement.", "Beside the open 4f shell of trivalent Ce, Eu or Yb, the gap in r²SCAN usually opens at the 4f levels, and was 4 to 8 times too narrow in our tests on five oxides.", "r²SCAN can choose the wrong magnetic order, or give one to a crystal that really has none."], "caution": "Some of these results are doubtful; see the notes after them.", "structure": {"cell": {"a": 6.124, "b": 3.804, "c": 6.797, "beta": 112.51}, "sites": [["Eu", "2e", 0.1898, 0.25, 0.3699], ["O", "2e", 0.0772, 0.25, 0.6672], ["O", "2e", 0.6045, 0.25, 0.4228], ["H", "2e", 0.2001, 0.25, 0.8083], ["H", "2e", 0.6139, 0.25, 0.2841], ["Cl", "2e", 0.7417, 0.25, 0.9363]], "relaxed_in": "r²SCAN", "starting_structure": "a calculated one, made by putting other elements into a structure from the Materials Project or the Crystallography Open Database and relaxing it with the learned potential PET-OMat"}, "values": {"electron_mass_mₑ": 17, "electron_masses_by_direction_mₑ": {"at 2° from a": 8.2, "along b": 20, "at 2° from the normal to the ab plane": "over 50"}, "electron_density_of_states_mass_mₑ": 13, "effective_density_of_conduction_states_at_300_K_per_cm3": 1.1e+21, "conduction_bottom_at": "zone-boundary point k = (0.5, 0, −0.5)", "distance_to_the_next_conduction_band_of_its_spin_eV": 0.06, "distance_to_the_conduction_bottom_of_the_other_spin_eV": 3.95, "hole_mass_mₑ": 2.7, "hole_masses_by_direction_mₑ": {"along b": 1.9, "at 2° from [101]": 2.3, "at 4° from [10−1]": 6.4}, "hole_density_of_states_mass_mₑ": 3.3, "effective_density_of_valence_states_at_300_K_per_cm3": 1.5e+20, "valence_top_at": "near k = (0.5, 0.25, 0)", "distance_to_the_next_valence_band_of_its_spin_eV": 0.08, "distance_to_the_valence_top_of_the_other_spin_eV": 0.18}, "ground_state": {"method": "r²SCAN", "program": "dft", "energy_above_hull_meV_per_atom": 0, "magnetic_order": "ferromagnetic", "kind_of_order_is_decided_in_this_method": false}, "notes_on_the_results": {"notes": ["Electrons, whose edge lies at the zone-boundary point k = (0.5, 0, −0.5): 8.15 mₑ at 2° from a, 20.1 along b and 150 at 2° from the normal to the ab plane, with a harmonic mean of 16.8. Their density-of-states mass, that of one band with both spins which would hold as many carriers as all their valleys do, is 12.7 mₑ. At the edge's own wavevector, the next band of its spin lies 0.28 eV higher. Among the states within 0.1 eV of the edge, that vertical distance falls to about 0.06 eV. The other spin's edge lies about 3.95 eV higher.", "HSE06 puts the valence top at Γ, so the holes' masses may differ from these.", "The gap of these bands, 0.32 eV, is well under HSE06's, 2.83, so their edges may be other states than the real ones, or have other shapes.", "The remaining notes are on the crystal's structure and ground state.", "Its Eu has a moment of about 6 μB, which marks it as trivalent, or nearly so. The real trivalent ion has no moment in its ground state, since its orbital moment, which is left out here, cancels its spin. r²SCAN also puts its one empty majority-spin 4f level at or just above the Fermi level, which closes any real gap or makes it far too narrow.", "The magnetic order is undecided, since the lowest states are too close to rank with confidence.", "The gap depends on the order: in r²SCAN and on the same k-points, another state, with opposed spins and no net moment, has a gap that is 0.16 eV wider."], "on_the_method": {"known_error": "We have no test on magnets or on bands as narrow as its electrons', whose masses depend strongly on the functional, and whose real carriers often hop as small polarons."}}, "run_times": {"this_property": ["r²SCAN single point with band energies, 6 runs (12 atoms, 288 k-points, spin-polarised): from 14 s (bands at 258 k-points) to 30 s (bands at 2 k-points) on 16 vCPUs, summing to 2.0 min.", "BoltzTraP2, band interpolation and Boltzmann transport (12 atoms, 10 bands, 619 irreducible k-points): 12 s on 4 vCPUs (Intel Xeon).", "Together these used 33 vCPU-minutes."]}}